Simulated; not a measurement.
{"formula": "Ag0.746Al0.254", "space_group": "Fm-3m", "property": "random alloy", "of": {"alloy": "Ag1-xAlx", "x": 0.254}, "method": {"name": "r²SCAN on a special quasirandom cell of 63 atoms, at 0 K and without the entropy of mixing", "program": "The DFT code, and icet 4.0 for the arrangement", "known_error": "In our tests on six alloys of two metals, the mixing energy missed the measured or fitted one by 17 meV per atom on average, and by 48 in Cu–Au."}, "notes": ["Neither end member was found to have moments, and the cell was calculated without spin.", "The distances are means over each shared site's 12 nearest atoms.", "The formation energy is relative to fcc Ag and fcc Al.", "Our list of phases has no other structure of this formula, so none was compared."], "structure": {"cell": {"a": 4.06}, "sites": [[{"Ag": 0.746, "Al": 0.254}, "4a", 0, 0, 0]], "relaxed_in": "r²SCAN", "starting_structure": "one between the relaxed Ag and Al, both begun in the structure of Ag, which is a measured one from the Crystallography Open Database"}, "values": {"mixing_energy_meV_per_atom": -25.1, "interaction_parameter_eV_per_shared_site": -0.133, "formation_energy_eV_per_atom": -0.023, "density_g_per_cm3": 8.67, "volume_Å3_per_atom": 16.73, "volume_above_vegards_law_percent": -1.2, "mean_nearest_neighbour_distances_Å": {"Ag–Ag": 2.9, "Ag–Al": 2.83, "Al–Al": 2.91}}, "ground_state": {"method": "r²SCAN", "program": "dft", "energy_above_hull_meV_per_atom": 40}, "notes_on_the_results": {"notes": ["Among measured and predicted phases the hull is of Ag3Al (R3) and Al in its lowest form, and lies 65 meV per atom below the end members in this structure, from which the mixing energy is taken.", "The mixing energy takes the end members on the cell's own k-points, and would be −27.3 meV per atom with them on their usual meshes. In our tests on small cells of metals, the k-points left errors of up to 4 meV per atom in the mixing energy.", "The structure is the supercell's average, in Ag's symmetry, and the atoms lie up to 0.19 Å from its sites. A learned potential took the relaxation's first steps, and DFT finished it."]}, "run_times": {"this_property": ["r²SCAN single point, 7 runs (1 atom): from 1 s (8×8×8 k-mesh, spin-polarised) to 28 s (6,300 k-points) on 4 vCPUs, summing to 48 s.", "r²SCAN single point (63 atoms, 100 k-points): 19 min on 16 vCPUs (AMD EPYC).", "r²SCAN relaxation, 6 runs (1 atom): from 2 s (18×18×18 k-mesh, 3 steps) to 6 s (23×23×23 k-mesh, 4 steps) on 4 vCPUs, summing to 25 s.", "r²SCAN relaxation (63 atoms, 48 k-points, 5 steps): 28 min on 16 vCPUs (AMD EPYC).", "r²SCAN single point with band energies, 2 runs (1 atom, 14×14×14 k-mesh, bands at 376 k-points): 2 s each on 4 vCPUs.", "The learned potential PET-MAD, first guess at the structure, which DFT may not use (1 atom): 12 s on 4 vCPUs (AMD EPYC).", "The learned potential PET-MAD, relaxations of the shaken end members, with the choice of their supercell (63 atoms): 60 s on 4 vCPUs (AMD EPYC).", "icet and the learned potential PET-MAD, search for a special quasirandom structure, and its relaxation to start DFT from (63 atoms): 50 s on 4 vCPUs (AMD EPYC).", "Together these used 13 vCPU-hours.", "Its runs, timed or not, include those on its pure end members."]}}